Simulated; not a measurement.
{"formula": "Cu2ZnO3", "space_group": "Pmmn", "property": "Bader charges", "method": {"name": "r²SCAN+U (U = 3 eV on Cu), with Bader's analysis of the density", "program": "our DFT code", "known_error": "In our tests on over 100 crystals, our DFT code's and VASP's mean charges of an element differed by 0.01 e in the median, and by about 0.3 e at most, in perchlorates, where our DFT code's match a calculation with all the electrons."}, "notes": ["A Bader charge is not an oxidation state: in a salt it's usually smaller, and in an alloy it also counts how the atoms share the space.", "Our own script averages the atoms' charges, and gives any maximum of the density on a bond between two like atoms of a non-metal or metalloid to those atoms.", "The remaining notes are on the crystal's structure and ground state.", "In our tests on ten oxides and oxychlorides of divalent Cu, the gap in r²SCAN with a U missed measured ones by 0.4 eV on average, and was from 1.0 too narrow to 0.4 too wide.", "r²SCAN+U can choose the wrong magnetic order, or give one to a crystal that really has none."], "values": {"mean_charges_e": {"Cu": 1.15, "Zn": 1.34, "O": -1.21}, "mean_basin_volumes_Å3": {"Cu": 9.6, "Zn": 8.9, "O": 11.0}}, "structure": {"origin_choice": 2, "cell": {"a": 3.928, "b": 9.493, "c": 3.275}, "sites": [["Cu", "4e", 0.25, 0.5853, 0.1854], ["Zn", "2a", 0.25, 0.25, 0.3192], ["O", "2b", 0.25, 0.75, 0.5326], ["O", "4e", 0.25, 0.0912, 0.8796]], "relaxed_in": "r²SCAN+U (U = 3 eV on Cu)", "starting_structure": "a calculated one from the Open Quantum Materials Database"}, "ground_state": {"method": "r²SCAN+U", "program": "our DFT code", "energy_above_hull_meV_per_atom": 52, "magnetic_order": "antiferromagnetic"}, "run_times": {"this_property": ["Our DFT code, r²SCAN+U single point with Bader charges (24 atoms, 144 k-points, spin-polarised): 29 s on 16 vCPUs (AMD EPYC)."]}}